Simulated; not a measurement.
{"formula": "YScMg4", "space_group": "Immm", "property": "Bader charges", "method": {"name": "r²SCAN, with Bader's analysis of the density", "program": "our DFT code", "known_error": "In our tests on over 100 crystals, our DFT code's and VASP's mean charges of an element differed by 0.01 e in the median, and by about 0.3 e at most, in perchlorates, where our DFT code's match a calculation with all the electrons."}, "notes": ["A Bader charge is not an oxidation state: in a salt it's usually smaller, and in an alloy it also counts how the atoms share the space.", "Our own script averages the atoms' charges, and gives any maximum of the density on a bond between two like atoms of a non-metal or metalloid to those atoms.", "Electrons between the atoms, as in an electride, count as an atom's unless the density has a maximum there."], "caution": "Some of these results are doubtful; see the notes after them.", "values": {"mean_charges_e": {"Y": 0.71, "Sc": 0.37, "Mg": null}, "mean_basin_volumes_Å3": {"Y": 25.1, "Sc": 23.9, "Mg": 19.8}, "electrons_outside_the_atoms_per_formula_unit": null}, "structure": {"cell": {"a": 5.149, "b": 6.512, "c": 8.909}, "sites": [["Y", "2a", 0, 0, 0], ["Sc", "2d", 0.5, 0, 0.5], ["Mg", "8l", 0, 0.2482, 0.3335]], "relaxed_in": "r²SCAN", "starting_structure": "a calculated one from the Alexandria database"}, "ground_state": {"method": "r²SCAN", "program": "our DFT code", "energy_above_hull_meV_per_atom": 45, "magnetic_order": "antiferromagnetic"}, "notes_on_the_results": {"notes": ["The density has maxima away from the nuclei, whose 2.14 electrons per formula unit belong to no atom.", "Some are so faint that a small change of the density could remove them. Mg has +0.27 e with them and about −0.27 without, so its charge is not settled.", "The basins leave out 14% of the cell, where the density is under 0.001 electrons per bohr³ or belongs to no atom.", "The remaining notes are on the crystal's structure and ground state.", "Only some starts reach its moments, and DFT often gives such a metal moments that the real one lacks, so this one's may not be real."]}, "run_times": {"this_property": ["Our DFT code, r²SCAN single point with Bader charges (12 atoms, 300 k-points, spin-polarised): 89 s on 16 vCPUs (AMD EPYC)."]}}